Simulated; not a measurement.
{"formula": "C10H6O4", "space_group": "Fdd2", "property": "band gap under pressure", "method": {"name": "r²SCAN+rVV10, from cells of slightly less and more volume with the shape and atoms relaxed, at 0 K", "program": "dft", "known_error": "In our tests of r²SCAN on nine mostly stiff crystals without moments, the gap's dE/d ln V was on average 1.0 eV from the measured one and its dE/dP 7 meV per GPa, though a soft crystal's error per GPa can be many times that."}, "notes": ["Its molecules, chains or layers are only weakly bound to one another, so the modulus, and any slope per GPa, is rough.", "The remaining notes are on the crystal's structure and ground state.", "In a crystal of molecules, the gap in r²SCAN+rVV10 was typically 35 to 45% narrower than by G₀W₀ in our tests."], "caution": "Some of these results are doubtful; see the notes after them.", "values": {"gap_slope_with_pressure_meV_per_GPa": null, "gap_slope_with_log_volume_eV": null, "least_direct_gap_slope_with_log_volume_eV": 0.88, "hydrostatic_bulk_modulus_GPa": 14.6}, "structure": {"cell": {"a": 14.665, "b": 29.849, "c": 3.541}, "sites": [["C", "16b", 0.0014, 0.0256, 0], ["C", "16b", 0.0357, 0.1782, 0.5906], ["C", "16b", 0.0799, 0.4521, 0.6219], ["C", "16b", 0.0873, 0.1426, 0.4733], ["C", "16b", 0.0891, 0.2167, 0.5269], ["H", "16b", 0.0324, 0.3234, 0.205], ["H", "16b", 0.0757, 0.1069, 0.473], ["H", "16b", 0.0723, 0.2511, 0.5884], ["O", "16b", 0.0692, 0.0451, 0.8772], ["O", "16b", 0.0814, 0.4063, 0.5911]], "relaxed_in": "r²SCAN+rVV10", "starting_structure": "a measured one from the Crystallography Open Database"}, "ground_state": {"method": "r²SCAN+rVV10", "program": "dft", "energy_above_hull_meV_per_atom": 351, "band_gap_eV": 2.18, "magnetic_order": "none"}, "notes_on_the_results": {"notes": ["With 2% less and more volume (steps of 0.02 in ln V), and the shape and atoms relaxed, the pressure changes by +0.32 and −0.27 GPa, which is a bulk modulus of 14.6 GPa. Each 1% of volume changes a by 0.17%, b by 0.25% and c by 0.57%.", "The r²SCAN+rVV10 gap changes by −70 meV when squeezed and by +49 meV when stretched. Those make no single slope, as the top of the valence bands moves to another k-point when stretched. The squeezed side alone gives a dE/d ln V of 3.51 eV and the stretched side 2.43, and neither counts as a result.", "The least direct gap changes by −18 meV when squeezed and by +17 meV when stretched, so its dE/d ln V is 0.88 eV and its dE/dP is −60.3 meV per GPa.", "Its elastic constants didn't settle whether the structure is mechanically stable, and these results are for it with its symmetry kept.", "A slope of under 1 eV in the volume is within the method's error, so even its sign is unsure.", "The remaining notes are on the crystal's structure and ground state.", "Its volume ends 10% smaller and its cell's c ends 6% shorter than in the measured structure from which it began. The calculation leaves out thermal and zero-point expansion."]}, "run_times": {"this_property": ["r²SCAN+rVV10 relaxation in a fixed cell, 6 runs (40 atoms, 192 k-points): from 31 s (1 step) to 2.0 min (10 steps) on 16 vCPUs, summing to 7.4 min.", "r²SCAN+rVV10 single point with band energies, 3 runs (40 atoms, 40 k-points): from 18 s (bands at 39 k-points) to 24 s (bands at 38 k-points) on 16 vCPUs (Intel Xeon), summing to 63 s.", "Together these used 2.3 vCPU-hours."]}}